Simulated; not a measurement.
{"material": "amorphous HfAl₂O₅", "defect": "Y in place of Hf", "method": "These results are calculated by density functional theory, in the hybrid HSE06 unless a key names another functional. The film is modelled by 6 periodic cells, with no surface, which were chosen from 8 for a low energy and a wide gap. First the learned potential PET-MAD-S 1.6 quenched them from the melt at about 70 K/ps, with springs to keep hot anions from pairing. r²SCAN then aged each by keeping whichever of over 100 local disturbances lowered it, and r²SCAN+rVV10 relaxed it to zero stress. Plain r²SCAN then relaxed its atoms once more. Each site is a random Hf atom of a cell. The film only relaxes about the defect, and isn't melted or annealed with it, so an impurity that was there during growth may be bonded otherwise. Our plane-wave PAW DFT code relaxed each charge at fixed volume and spin, first in r²SCAN (500 eV) from distorted starts and from the neighbouring charges' structures, and then in HSE06 (450 eV) from the best of those, at the k-point (¼, ¼, ¼), with Γ too for the band edges. Spin–orbit coupling and zero-point motion are left out. Charged cells have Kumagai and Oba's correction, and vertical levels that of Gake et al., both in our own code, with the film's dielectric constants from perturbation theory in r²SCAN, at Γ in one to three of its cells.", "known_error": "In our tests, mostly on vacancies, H and main-group guests in oxides and nitrides, a site's thermodynamic level in HSE06 moved by 0.05 eV in VASP at the same structures (root mean square), by 0.2 in a cell four times as large, and by 0.2 with 60% more starts, which moved a mean of six sites by 0.1. Most hardly moved, and a few by 1 eV or more. Those starts moved HSE06's vertical levels by 0.4 eV, and formation energies in both HSE06 and r²SCAN by 0.2, apart from two sites in Si₃N₄. Where we compared them, HSE06's gaps of such cells lay from about 1.5 eV under measured ones (SiO₂ and AlN) to about 1 over (Nb₂O₅), so whether a level near an edge is in a real film's gap isn't settled.", "check_against_measurements": "In HSE06, eleven vertical levels in amorphous oxides were 0.9 eV from measured absorption, photoemission and detrapping energies (root mean square), which misses our bar of 0.6, though an absorption also has the attraction that these leave out. The error in a change was 1.2 eV, against 2.1 for predicting none. HSE06's thermodynamic levels in two silicate glasses failed against redox potentials in melts: under 80% of pairs were in order, and changes were worse than predicting none. A melt compensates each charge and these cells don't, and the errors follow the defect's charge, by about 1 eV for each unit.", "definitions": "A level is the Fermi level at which two relaxed charges are equal in energy, whatever barrier lies between them. A vertical level keeps the atoms of its first charge, and has no attraction between electron and hole. Each method's edges are its own highest filled and lowest empty levels of the same cell with nothing added. They can be tail states, and they and the film's own traps can lie on the miscoordinated atoms that a fast quench leaves. U is the level at which a charge gains an electron less that at which it loses one. It is given only at sites where every carrier is on or beside the defect, and the spin on the Y changes in both steps with no bond between anions made or broken, so its mean needn't be the difference of the mean levels. A carrier counts as spread if under about half of it lies in a sphere of 15 atoms' volume. So small a cell can't hold a shallow, hydrogen-like state. A state with no unpaired electron is spin-restricted. Each method has its own state of each charge, which is the lowest that it found, except that one with a spread carrier has to be 0.7 eV lower to count, and one with a carrier trapped elsewhere 0.5 eV. Charges that weren't tried can be lower, as the film itself can trap further carriers. A bond is any contact within 0.45 Å of the covalent radii's sum that no third atom bridges at over 80°. Formation energies have the Fermi level at the method's own valence edge, and exchange atoms with hcp Y and hcp Hf. They leave out what the glass itself gained, where undoing the defect shows a gain. If the Y held all the change, its formal valence would be the charge plus 4. An atom's spin or share is that in its Voronoi cell.", "charges_tried": ["0", "−1"], "site": "6 of 6", "place_angstrom": [1.71, 1.91, 5.59], "bonds_of_the_Hf_that_was_there_in_r2scan": "O at 2.02, O at 2.09, O at 2.10, O at 2.19, O at 2.24, O at 2.27, O at 2.31, O at 2.84 Å", "the_host_cells_atoms_by_number_of_bonds_in_r2scan": {"Al": {"4": 12, "5": 16}, "Hf": {"5": 1, "6": 6, "7": 6, "8": 1}, "O": {"2": 1, "3": 59, "4": 10}}, "structure_before_relaxing_made_from_the_r2scan_host": {"lattice_angstrom": [[10.791, 0.1, -0.042], [0.098, 10.955, 0.252], [-0.041, 0.252, 10.757]], "positions_angstrom": {"Al1": [6.26, 1.24, 0.0], "Al2": [2.2, 8.17, 2.0], "Al3": [8.25, 2.68, 8.55], "Al4": [1.73, 4.39, 8.65], "Al5": [5.03, 7.85, 1.93], "Al6": [6.22, 3.87, 6.17], "Al7": [8.32, 8.06, 10.44], "Al8": [5.21, 2.36, 2.54], "Al9": [2.79, 6.66, 9.93], "Al10": [5.79, 10.55, 2.61], "Al11": [7.37, 8.32, 4.0], "Al12": [9.44, 3.88, 0.47], "Al13": [7.8, 1.38, 5.52], "Al14": [8.97, 5.98, 2.09], "Al15": [10.79, 7.15, 8.44], "Al16": [3.87, 10.4, 11.01], "Al17": [1.21, 5.73, 1.28], "Al18": [8.58, 11.52, 2.58], "Al19": [5.78, 8.23, 9.68], "Al20": [8.44, 5.61, 4.8], "Al21": [10.71, 4.69, 6.47], "Al22": [3.26, 4.06, 3.18], "Al23": [4.01, 8.1, 4.74], "Al24": [6.09, 8.08, 6.47], "Al25": [4.8, 5.66, 8.22], "Al26": [1.66, 9.48, 9.8], "Al27": [0.92, 7.46, 5.62], "Al28": [5.47, 5.59, 3.84], "Hf29": [10.23, 8.89, 2.64], "Hf30": [9.37, 9.44, 5.95], "Hf31": [7.17, 10.64, 8.34], "Hf32": [10.33, 0.57, 7.71], "Hf33": [10.05, 2.88, 3.55], "Hf34": [2.32, 0.38, 2.7], "Hf35": [3.43, 1.25, 8.37], "Hf36": [2.83, 5.14, 5.9], "Hf37": [5.97, 4.76, 0.58], "Hf38": [10.67, 1.09, 0.13], "Hf39": [4.91, 0.54, 5.57], "Hf40": [2.41, 3.09, 0.57], "Hf41": [7.77, 5.65, 8.47], "O42": [0.86, 5.72, 5.5], "O43": [2.72, 6.77, 0.94], "O44": [7.21, 1.45, 9.35], "O45": [5.57, 7.2, 4.8], "O46": [9.09, 5.53, 6.43], "O47": [10.81, 8.14, 6.98], "O48": [5.6, 0.9, 3.52], "O49": [2.68, 7.49, 5.71], "O50": [5.9, 4.79, 9.34], "O51": [7.29, 10.73, 6.12], "O52": [8.58, 4.13, 9.64], "O53": [1.34, 9.62, 2.91], "O54": [8.56, 1.6, 7.09], "O55": [5.67, 6.25, 2.12], "O56": [6.11, 2.66, 1.03], "O57": [10.48, 11.08, 5.95], "O58": [9.45, 4.78, 3.56], "O59": [13.15, 9.38, 0.61], "O60": [-0.23, 8.3, 4.61], "O61": [5.24, 0.49, 7.6], "O62": [3.12, 10.33, 9.27], "O63": [6.23, 6.52, 7.42], "O64": [3.43, 2.3, 2.33], "O65": [1.74, 5.21, 10.32], "O66": [4.63, 0.95, 10.21], "O67": [6.18, 8.89, 2.85], "O68": [10.48, 3.11, 5.49], "O69": [4.88, 9.38, 5.66], "O70": [2.99, 0.43, 4.6], "O71": [7.94, 4.74, 1.31], "O72": [0.72, 7.22, 2.28], "O73": [6.04, 8.93, 8.05], "O74": [3.65, 8.19, 3.02], "O75": [0.9, 1.64, 3.52], "O76": [6.84, 4.92, 4.86], "O77": [8.54, 1.55, 3.9], "O78": [2.66, 2.94, 9.29], "O79": [6.27, 2.23, 5.59], "O80": [9.27, 2.2, 1.54], "O81": [0.21, 5.32, 8.19], "O82": [8.55, 9.76, 3.69], "O83": [9.18, 7.19, 9.13], "O84": [7.08, 11.22, 1.61], "O85": [5.12, 3.91, 3.25], "O86": [10.29, 5.37, 1.04], "O87": [3.62, 1.88, 6.47], "O88": [7.38, 3.86, 7.48], "O89": [9.89, 10.69, 1.68], "O90": [5.02, 8.71, 0.38], "O91": [1.57, 3.71, 6.96], "O92": [3.66, 5.63, 4.08], "O93": [1.4, 7.78, 9.37], "O94": [8.26, 6.88, 3.54], "O95": [2.59, 3.49, 4.71], "O96": [9.1, 9.95, 7.92], "O97": [0.3, 10.55, 9.79], "O98": [7.71, 8.2, 5.74], "O99": [4.42, 7.06, 9.39], "O100": [9.05, 7.74, 1.29], "O101": [0.27, 3.23, 10.95], "O102": [1.8, 1.01, 0.75], "O103": [1.81, 4.34, 2.19], "O104": [6.94, 6.92, 10.24], "O105": [2.96, 5.63, 8.12], "O106": [7.37, 9.47, 10.03], "O107": [9.83, 1.94, 9.12], "O108": [1.49, 0.99, 7.46], "O109": [4.17, 10.64, 2.01], "O110": [4.07, 4.28, 0.65], "O111": [4.7, 4.6, 6.67], "Y112": [1.71, 1.91, 5.59]}}, "gap_in_hse06_ev": 5.51, "gap_in_r2scan_ev": 4.44, "levels": [{"charges": "0/−1", "above_valence_edge_in_hse06_ev": 1.07, "below_conduction_edge_in_hse06_ev": 4.44, "above_valence_edge_in_r2scan_ev": 0.34, "notes_on_hse06": ["Here a carrier lies mainly on the film's atoms beyond the defect's first neighbours at charge 0, in a trap that the film has anyway or that the defect made."]}], "states_in_hse06": [{"charge": "0", "unpaired_electrons": 1, "carriers": "some trapped elsewhere in the film", "lowest_of_the_charges_tried_at_fermi_levels": "below 1.07 eV", "formation_energy_in_r2scan_ev": 2.04, "bonds_of_the_added_Y": "O at 2.18, O at 2.20, O at 2.23, O at 2.37, O at 2.39, O at 2.39, O at 2.45, O at 2.66 Å", "atoms_with_most_spin": [{"atom": "O110", "spin": 0.82, "from_the_added_atom_angstrom": 6.1, "bonds": "Hf at 2.12, Hf at 2.18 Å"}, {"atom": "O56", "spin": 0.12, "from_the_added_atom_angstrom": 6.5, "bonds": "Al at 1.77, Al at 1.80, Hf at 2.20 Å"}], "other_minima": [{"uncorrected_energy_over_this_in_hse06_ev": 0.26, "unpaired_electrons": 1}, {"uncorrected_energy_over_this_in_hse06_ev": 0.59, "unpaired_electrons": 1, "carriers": "on or beside the defect"}], "unpaired_electrons_tried_in_either_method": [1], "starts": {"HSE06": 3, "r²SCAN": 9}, "largest_force_ev_per_angstrom": 0.023, "relaxed_positions_of_atoms_that_moved_over_0.15_angstrom": {"Hf37": [6.13, 4.91, 0.52], "O56": [5.95, 2.76, 0.96], "O68": [10.33, 3.2, 5.47], "O70": [3.06, 0.3, 4.5], "O75": [0.81, 1.62, 3.37], "O108": [1.45, 0.92, 7.67], "Y112": [1.6, 1.78, 5.62]}}, {"charge": "−1", "unpaired_electrons": 0, "lowest_of_the_charges_tried_at_fermi_levels": "above 1.07 eV", "formation_energy_in_r2scan_ev": 2.37, "correction_included_in_hse06_ev": 0.23, "bonds_of_the_added_Y": "O at 2.18, O at 2.21, O at 2.23, O at 2.37, O at 2.38, O at 2.39, O at 2.44, O at 2.66 Å", "unpaired_electrons_tried_in_either_method": [0], "starts": {"HSE06": 1, "r²SCAN": 7}, "largest_force_ev_per_angstrom": 0.027, "relaxed_positions_of_atoms_that_moved_over_0.15_angstrom": {"O68": [10.34, 3.2, 5.44], "O70": [3.08, 0.31, 4.49], "O75": [0.83, 1.61, 3.37], "O108": [1.47, 0.91, 7.66], "Y112": [1.61, 1.78, 5.61]}}]}